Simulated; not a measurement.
{"formula": "Cs3AgCd2Br8", "space_group": "P-3m1", "property": "effective masses", "method": {"name": "r²SCAN+rVV10 without spin–orbit coupling or phonons, as the bare bands' conductivity masses, averaged over each edge's carriers at 300 K", "program": "The DFT code and BoltzTraP2 26.3.1", "known_error": "In our tests against HSE06 with spin–orbit coupling, r²SCAN's mean masses were 8% off for the electrons of 12 semiconductors and 13% off for the holes of nine, which were mostly too light."}, "notes": ["A carrier's mass is the harmonic mean over directions.", "The distance to the next band is the least at one k-point, among the states within 0.1 eV of the edge.", "Spin–orbit coupling splits a degenerate valence top, and can make the holes' density-of-states mass lighter.", "The remaining notes are on the crystal's structure and ground state.", "r²SCAN+rVV10 puts Cu's and Ag's filled d levels too high, so such a compound's gap is typically 1 to 2 eV too narrow, and can close."], "values": {"electron_mass_mₑ": 0.37, "electron_masses_by_direction_mₑ": {"in the ab plane": 0.31, "along c": 0.58}, "electron_density_of_states_mass_mₑ": 0.37, "effective_density_of_conduction_states_at_300_K_per_cm3": 5.6e+18, "conduction_bottom_at": "Γ", "distance_to_the_next_conduction_band_eV": 1.21, "hole_mass_mₑ": 2.8, "hole_masses_by_direction_mₑ": {"in the ab plane": 1.9, "along c": 39}, "hole_density_of_states_mass_mₑ": 9.2, "effective_density_of_valence_states_at_300_K_per_cm3": 7e+20, "valence_top_at": "A", "distance_to_the_next_valence_band_eV": 0.0}, "structure": {"cell": {"a": 7.708, "c": 10.101}, "sites": [["Cs", "1a", 0, 0, 0], ["Cs", "2d", "1/3", "2/3", 0.3918], ["Ag", "1b", 0, 0, 0.5], ["Cd", "2d", "1/3", "2/3", 0.8023], ["Br", "2d", "1/3", "2/3", 0.0522], ["Br", "6i", 0.1596, 0.8404, 0.6827]], "relaxed_in": "r²SCAN+rVV10", "starting_structure": "a calculated one from the Alexandria database"}, "ground_state": {"method": "r²SCAN+rVV10", "program": "dft", "energy_above_hull_meV_per_atom": 53, "magnetic_order": "none"}, "notes_on_the_results": {"notes": ["Two bands meet at the valence top, to within 5 meV."]}, "run_times": {"this_property": ["r²SCAN+rVV10 single point with band energies, 5 runs (14 atoms, 18 k-points): from 4 s (bands at 19 k-points) to 43 s (bands at 320 k-points) on 16 vCPUs, summing to 2.1 min.", "r²SCAN+rVV10 single point with band energies (14 atoms, 18 k-points, bands at 15 k-points): 18 s on 4 vCPUs (Intel Xeon).", "BoltzTraP2, band interpolation and Boltzmann transport (14 atoms, 3 bands, 362 irreducible k-points): 8 s on 4 vCPUs (AMD EPYC).", "Together these used 36 vCPU-minutes."]}}